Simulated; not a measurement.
{"formula": "PtSnTe", "space_group": "Pca2_1", "property": "point defect", "of": {"defect": "Pt vacancy"}, "method": {"name": "HSE06 supercell at one k-point, with the atoms held where r²SCAN left them after a search in PBEsol, and corrected for its size", "program": "VASP 6.6.1, with our DFT code for the band gap and the permittivities, and pydefect 0.10.1 for the correction", "known_error": "This sort of defect wasn't checked systematically, but donors' levels deeper than 0.1 eV were 0.3 eV from measured ones on average, and anion vacancies' 0.5 eV; those tests had no host whose gap r²SCAN closes."}, "notes": ["Charges from +2 to −4 were calculated, in a supercell of 48 atoms whose images lie 11.3 Å apart. There, at one mean-value k-point, away from Γ, VASP relaxed 21 defect structures with PBEsol, and then, with r²SCAN, the best at each charge that the defect held. A relaxation stops, often at its first step in the second functional, once it is predicted to gain under 4 meV more in the first or 8 meV in the second, and that gain is counted. One that runs out of steps may have up to 50 meV left. The size correction (after Kumagai and Oba) uses a static permittivity of 29 to 30 by axis, from our DFT code's perturbation theory with r²SCAN. That functional gives this crystal a direct gap of only 0.25 eV, so the permittivity is a rough one, from a coarse k-mesh that avoids the points of high symmetry."], "caution": "Some of these results are doubtful; see the notes after them.", "structure": {"cell": {"a": 6.542, "b": 6.567, "c": 6.528}, "sites": [["Pt", "4a", 0.0043, 0.2452, 0], ["Sn", "4a", 0.1286, 0.1189, 0.37], ["Te", "4a", 0.1247, 0.6287, 0.1229]], "relaxed_in": "r²SCAN", "starting_structure": "a calculated one from the Materials Cloud three-dimensional crystals database, as copied in the data set Massive Atomic Diversity"}, "values": {"host_band_gap_eV": 0.17, "stable_charges": [0], "transition_levels": []}, "ground_state": {"method": "r²SCAN", "program": "our DFT code", "energy_above_hull_meV_per_atom": 0, "magnetic_order": "none"}, "notes_on_the_results": {"notes": ["VASP then ran HSE06 on two of the defect's structures and on the perfect cell, with the atoms held. Those are the states that were stable in r²SCAN or might become so, and the hybrid hasn't tested any other charge. The valence-band top is the perfect cell's highest level, moved by r²SCAN's step from its k-point to the true top, and the gap of 0.2 eV is HSE06's by our DFT code. Spin–orbit coupling is left out, and may narrow that gap by up to a few tenths of an eV.", "The defect is neutral at every Fermi level, with no level found in the gap. No positive state was found to be stable in the gap. No negative state was found to be stable in the gap (though the crossing (0/−1) lies only 0.24 eV inside the conduction band).", "Counting from the valence-band top, the study from r²SCAN's energies, in the same gap, has no level in the gap.", "At a charge of 0, its 3 nearest Sn (at first 2.68 Å away) move by up to 0.2 Å outwards, and its 3 nearest Te (at first 2.73 to 2.76 Å away) move about 0.05 Å inwards.", "Another form of this crystal is 4 meV per atom lower, so this one may be unstable to a distortion that this supercell can't hold.", "The remaining notes are on the crystal's structure and ground state.", "Without spin–orbit coupling, a narrow gap in r²SCAN of a compound of Sb, Te, Hg or Tl can be too wide as well as too narrow."]}, "run_times": {"this_property": ["Our DFT code, r²SCAN single point (12 atoms, 36 k-points): 12 s on 4 vCPUs (AMD EPYC).", "Our DFT code, HSE06 single point with band energies, 3 runs (12 atoms, 54 k-points): from 5.0 min (bands at 6 k-points) to 7.9 min (bands at 9 k-points) on 16 vCPUs (Intel Xeon), summing to 20 min.", "Our DFT code, HSE06 single point (12 atoms, 54 k-points): 2.0 min on 16 vCPUs (Intel Xeon).", "Our DFT code, r²SCAN single point with band energies (12 atoms, 5×5×5 k-mesh, bands at 4 k-points): 37 s on 4 vCPUs (Intel Xeon).", "Our DFT code, r²SCAN DFPT permittivity and Born charges with their ground state (12 atoms, 36 k-points): 6.2 min on 16 vCPUs (Intel Xeon).", "Our DFT code, r²SCAN DFPT Γ-point phonons with their ground state (12 atoms, 36 k-points): 28 min on 16 vCPUs (Intel Xeon).", "pydefect, finite-size charge corrections, 24 runs: 2 to 3 s each on 4 vCPUs, summing to 52 s.", "Its runs, timed or not, include those on the perfect crystal, and the semilocal search for the defect's structures."]}}